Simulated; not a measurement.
{"material": "amorphous P₀.₇Mg₀.₃O₂.₀₅ on Si", "family": "amorphous insulators on silicon, germanium and other cubic channels", "design": {"channel": "Si", "host": "P", "guest": "Mg", "share": 0.3, "nitrogen": 0}, "what": "one periodic stack of amorphous P₀.₇Mg₀.₃O₂.₀₅ and Si(001), with two interfaces", "formula": "Mg12O98P28Si88", "method": "A stack is periodic, with two abrupt interfaces on Si(001), and has no native oxide, interlayer, hydrogen or fixed charge. The insulator has just enough extra anions to take the electrons of the faces' cut bonds. The insulator was melted and quenched between the faces by the learned potential PET-MAD, with every mass set to 25 u, under restraints that keep the channel whole, its back bonds free of anions, the anions apart and the film unpolarised. Then r²SCAN relaxed it for up to about eight steps at one k-point, with the channel's inner planes held, and lined up the two sides by the potentials at their atoms. The insulator's edges are medians over 6 cells of the glass alone, which PET-MAD quenched and r²SCAN relaxed. They are from PBE0 with 1/ε∞ of exact exchange, in one snapshot of PET-MAD's zero-point and 300 K vibrations. The channel's edges are HSE06's at r²SCAN's lattice, with the valence edge raised as spin–orbit coupling raises r²SCAN's. The code is our DFT code, but for the channel's lattice and spin–orbit shift and the glass's ε∞, which are VASP's.", "check_against_measurements": {"summary": "This method failed its check, against internal photoemission from one group on 12 channels and photoemission from seven groups on silicon. Between channels, a change in the insulator's conduction edge over the channel's valence edge was 0.68 eV off (root mean square), where 0.5 was allowed and predicting no change gives 0.70. A change of insulator was 0.69 eV off for electrons, against 0.64, and 0.87 for holes, against 0.92. Without silica, both were about twice as far off as predicting no change. Against internal photoemission, the conduction edges of insulators other than silica lay 0.5 eV too low on silicon, on average, and 0.5 eV too high on germanium. Barriers for holes were 0.7 eV too high on average, and Al₂O₃'s and HfO₂'s on silicon 0.9 to 2.3 eV too high. Nine of the alloy channels weren't compared, SiGe among them. The channel's gap, which the barrier for electrons subtracts, is unchecked, as are the density, the permittivity and the bonds.", "properties": {}}, "caveats": ["The potential feels no long-range field, and it sets where the ions near the interface end up, and so the interface's dipole. Melting eight pairs again in r²SCAN moved their mean barriers by up to 0.7 eV, and the standard errors leave that out.", "A stack has a gap if r²SCAN gives it over 0.3 eV at its one k-point. The others are averaged in, and the mean is unsound if they are the majority.", "By our own rule, a cell is partly crystallised if its cations' strongest Bragg peak is over half a perfect crystal's. Glassy ones have 0.15 to 0.4 of it, and some lie between.", "The hybrid's gaps of these glasses can miss those of real films by about 2 eV either way. Silica's is 9.9 eV against a measured 8.9 (Afanas'ev and Stesmans, 2000)."], "this_stack": {"electron_barrier_ev": null, "hole_barrier_ev": null, "r2scan_gap_at_one_k_point_ev": 0.133}, "mean_of_all_stacks": {"electron_barrier_ev": null, "hole_barrier_ev": null, "percent_with_a_gap": 30.0}, "partly_crystallised": false, "strongest_bragg_peak_of_the_cations": 0.28, "mean_atom_of_the_channel_faces": {"bonds_to_insulator_anions": 2.25, "bonds_to_insulator_cations": 0.062, "bonds_along_the_face": 0.0, "share_with_under_four_bonds": 0.0}, "largest_force_left_ev_angstrom": 0.191, "quench_ps": 14.1, "structure_from_learned_potential": {"lattice_angstrom": [[10.88, 0.0, 0.0], [0.0, 10.88, 0.0], [0.0, 0.0, 34.537]], "sites_fractional": [["Si", 0.9749, 0.9864, 0.3974], ["Si", 0.2916, 0.2903, 0.3957], ["Si", 0.0076, 0.523, 0.3884], ["Si", 0.213, 0.7253, 0.3945], ["Si", 0.5366, 0.0207, 0.4026], ["Si", 0.7353, 0.2322, 0.394], ["Si", 0.4801, 0.5289, 0.4045], ["Si", 0.7174, 0.7162, 0.3942], ["Si", 0.1272, 0.3721, 0.3562], ["Si", 0.3866, 0.1257, 0.3599], ["Si", 0.1197, 0.8769, 0.3534], ["Si", 0.3686, 0.6279, 0.3545], ["Si", 0.6172, 0.3843, 0.3594], ["Si", 0.87, 0.1209, 0.3521], ["Si", 0.6233, 0.8763, 0.3571], ["Si", 0.8671, 0.63, 0.3512], ["Si", 0.0007, 0.2482, 0.3159], ["Si", 0.2538, 0.0042, 0.3177], ["Si", 0.9987, 0.7529, 0.3139], ["Si", 0.249, 0.4987, 0.3153], ["Si", 0.5034, 0.2523, 0.3173], ["Si", 0.7463, 0.9947, 0.3147], ["Si", 0.4977, 0.7525, 0.3163], ["Si", 0.7447, 0.4947, 0.3157], ["Si", 0.125, 0.125, 0.2756], ["Si", 0.375, 0.375, 0.2756], ["Si", 0.125, 0.625, 0.2756], ["Si", 0.375, 0.875, 0.2756], ["Si", 0.625, 0.125, 0.2756], ["Si", 0.875, 0.375, 0.2756], ["Si", 0.625, 0.625, 0.2756], ["Si", 0.875, 0.875, 0.2756], ["Si", 0.0, 0.0, 0.2363], ["Si", 0.25, 0.25, 0.2363], ["Si", 0.0, 0.5, 0.2363], ["Si", 0.25, 0.75, 0.2363], ["Si", 0.5, 0.0, 0.2363], ["Si", 0.75, 0.25, 0.2363], ["Si", 0.5, 0.5, 0.2363], ["Si", 0.75, 0.75, 0.2363], ["Si", 0.125, 0.375, 0.1969], ["Si", 0.375, 0.125, 0.1969], ["Si", 0.125, 0.875, 0.1969], ["Si", 0.375, 0.625, 0.1969], ["Si", 0.625, 0.375, 0.1969], ["Si", 0.875, 0.125, 0.1969], ["Si", 0.625, 0.875, 0.1969], ["Si", 0.875, 0.625, 0.1969], ["Si", 0.0, 0.25, 0.1575], ["Si", 0.25, 0.0, 0.1575], ["Si", 0.0, 0.75, 0.1575], ["Si", 0.25, 0.5, 0.1575], ["Si", 0.5, 0.25, 0.1575], ["Si", 0.75, 0.0, 0.1575], ["Si", 0.5, 0.75, 0.1575], ["Si", 0.75, 0.5, 0.1575], ["Si", 0.125, 0.125, 0.1181], ["Si", 0.375, 0.375, 0.1181], ["Si", 0.125, 0.625, 0.1181], ["Si", 0.375, 0.875, 0.1181], ["Si", 0.625, 0.125, 0.1181], ["Si", 0.875, 0.375, 0.1181], ["Si", 0.625, 0.625, 0.1181], ["Si", 0.875, 0.875, 0.1181], ["Si", 0.9894, 0.01, 0.08], ["Si", 0.2489, 0.2532, 0.0776], ["Si", 0.002, 0.5015, 0.0767], ["Si", 0.2467, 0.7499, 0.0801], ["Si", 0.502, 0.0061, 0.078], ["Si", 0.7509, 0.2505, 0.0773], ["Si", 0.4985, 0.5046, 0.0804], ["Si", 0.7493, 0.7502, 0.0775], ["Si", 0.1256, 0.3782, 0.0353], ["Si", 0.3782, 0.1311, 0.0379], ["Si", 0.1252, 0.8877, 0.0461], ["Si", 0.3742, 0.6275, 0.0414], ["Si", 0.6271, 0.389, 0.0414], ["Si", 0.8648, 0.1192, 0.0364], ["Si", 0.6288, 0.8831, 0.0381], ["Si", 0.8817, 0.6323, 0.0372], ["Si", 0.0295, 0.2111, 0.0013], ["Si", 0.2468, 0.0001, 0.0025], ["Si", 0.9949, 0.7899, 0.0041], ["Si", 0.2768, 0.4908, 0.9984], ["Si", 0.481, 0.2888, 0.0037], ["Si", 0.7594, 0.9412, 0.9855], ["Si", 0.4614, 0.7892, 0.0062], ["Si", 0.7507, 0.5078, 0.9993], ["P", 0.2537, 0.9188, 0.9153], ["O", 0.3879, 0.2633, 0.7002], ["O", 0.1054, 0.3781, 0.9075], ["O", 0.729, 0.0027, 0.542], ["O", 0.3267, 0.7325, 0.5979], ["P", 0.5189, 0.5168, 0.7832], ["O", 0.1996, 0.5697, 0.7782], ["O", 0.5085, 0.0599, 0.7112], ["Mg", 0.4154, 0.4597, 0.691], ["O", 0.7182, 0.0617, 0.9563], ["Mg", 0.1963, 0.275, 0.6955], ["O", 0.4964, 0.5739, 0.6013], ["P", 0.278, 0.568, 0.8192], ["O", 0.3277, 0.1915, 0.8877], ["O", 0.52, 0.9116, 0.5613], ["O", 0.3782, 0.9631, 0.8958], ["O", 0.4691, 0.2087, 0.7663], ["O", 0.1316, 0.187, 0.7425], ["O", 0.8221, 0.2774, 0.4317], ["O", 0.8273, 0.4223, 0.4873], ["P", 0.8714, 0.8675, 0.4496], ["O", 0.8706, 0.243, 0.5312], ["Mg", 0.5728, 0.4853, 0.5612], ["P", 0.5792, 0.0986, 0.952], ["O", 0.0716, 0.0496, 0.553], ["O", 0.5599, 0.4116, 0.8076], ["O", 0.9039, 0.8966, 0.9863], ["O", 0.2718, 0.7683, 0.4325], ["O", 0.0812, 0.2871, 0.8072], ["O", 0.1523, 0.9135, 0.887], ["O", 0.3818, 0.3894, 0.9861], ["O", 0.7137, 0.8264, 0.9552], ["O", 0.5012, 0.0092, 0.9724], ["O", 0.5241, 0.5551, 0.5134], ["O", 0.4824, 0.0957, 0.8415], ["P", 0.9089, 0.3703, 0.453], ["O", 0.3397, 0.8715, 0.004], ["O", 0.3523, 0.5935, 0.6577], ["P", 0.1501, 0.549, 0.7362], ["O", 0.6185, 0.6095, 0.4031], ["O", 0.5258, 0.1084, 0.5268], ["O", 0.47, 0.494, 0.7437], ["O", 0.4144, 0.5935, 0.8062], ["O", 0.6972, 0.0176, 0.6548], ["O", 0.2221, 0.4478, 0.7174], ["O", 0.0628, 0.1008, 0.4151], ["Mg", 0.5699, 0.2307, 0.8112], ["O", 0.7557, 0.0087, 0.7591], ["O", 0.8332, 0.5879, 0.7522], ["O", 0.7931, 0.561, 0.8255], ["O", 0.8368, 0.1209, 0.605], ["P", 0.799, 0.4249, 0.922], ["O", 0.2359, 0.6815, 0.8388], ["O", 0.2379, 0.1994, 0.5304], ["O", 0.8014, 0.3727, 0.6912], ["O", 0.7421, 0.4275, 0.5543], ["O", 0.6686, 0.6084, 0.9743], ["P", 0.7156, 0.1124, 0.6244], ["O", 0.2326, 0.9931, 0.9521], ["O", 0.113, 0.6156, 0.4036], ["O", 0.0288, 0.3245, 0.4656], ["O", 0.0209, 0.3067, 0.6796], ["P", 0.8806, 0.8345, 0.8228], ["O", 0.5864, 0.436, 0.67], ["O", 0.3828, 0.3992, 0.4091], ["O", 0.1413, 0.1157, 0.0034], ["O", 0.0871, 0.7341, 0.9701], ["O", 0.7425, 0.1776, 0.8096], ["P", 0.6685, 0.3321, 0.6782], ["Mg", 0.8931, 0.0763, 0.5518], ["Mg", 0.2721, 0.334, 0.4927], ["O", 0.6223, 0.2512, 0.7129], ["Mg", 0.3652, 0.8272, 0.5517], ["O", 0.0046, 0.2312, 0.9556], ["O", 0.5048, 0.9475, 0.4402], ["O", 0.5656, 0.232, 0.9676], ["P", 0.7675, 0.6219, 0.7874], ["O", 0.0481, 0.1726, 0.8846], ["O", 0.6612, 0.278, 0.5036], ["P", 0.1715, 0.6792, 0.9384], ["O", 0.2488, 0.3396, 0.6422], ["O", 0.9178, 0.4838, 0.4256], ["O", 0.2777, 0.7795, 0.9305], ["O", 0.6816, 0.2489, 0.6415], ["O", 0.268, 0.0102, 0.4356], ["O", 0.9387, 0.3115, 0.7479], ["O", 0.6048, 0.1018, 0.5944], ["O", 0.2655, 0.4453, 0.8373], ["O", 0.6193, 0.6221, 0.7818], ["P", 0.6305, 0.7152, 0.9463], ["Mg", 0.7787, 0.6335, 0.8756], ["O", 0.3816, 0.7303, 0.5021], ["O", 0.8764, 0.3128, 0.9056], ["P", 0.7791, 0.3406, 0.5231], ["Mg", 0.6964, 0.0515, 0.709], ["P", 0.0169, 0.2732, 0.9121], ["O", 0.2732, 0.51, 0.5936], ["O", 0.2999, 0.5091, 0.4984], ["P", 0.4101, 0.593, 0.4916], ["O", 0.631, 0.1374, 0.41], ["Mg", 0.1802, 0.2947, 0.8582], ["Mg", 0.0906, 0.768, 0.8575], ["O", 0.8782, 0.7822, 0.8638], ["O", 0.8549, 0.1516, 0.7011], ["P", 0.1793, 0.0736, 0.5269], ["O", 0.4447, 0.5867, 0.4472], ["O", 0.8659, 0.5446, 0.9151], ["O", 0.8085, 0.4071, 0.969], ["O", 0.2314, 0.2352, 0.439], ["P", 0.4259, 0.099, 0.8806], ["O", 0.9521, 0.1103, 0.7831], ["O", 0.7802, 0.7639, 0.4356], ["O", 0.6323, 0.6858, 0.9047], ["O", 0.548, 0.1125, 0.908], ["O", 0.2398, 0.5708, 0.9581], ["P", 0.1725, 0.1021, 0.4436], ["P", 0.9102, 0.2762, 0.7029], ["P", 0.0365, 0.2255, 0.7715], ["O", 0.6718, 0.4146, 0.908], ["P", 0.5238, 0.2521, 0.5183], ["P", 0.48, 0.1881, 0.7238], ["O", 0.4411, 0.2728, 0.4848], ["P", 0.8132, 0.0736, 0.7924], ["O", 0.8338, 0.9724, 0.8257], ["O", 0.8387, 0.9883, 0.4252], ["O", 0.27, 0.9654, 0.5236], ["O", 0.8826, 0.8759, 0.4915], ["P", 0.2067, 0.3869, 0.6036], ["O", 0.9958, 0.8522, 0.4252], ["Mg", 0.3593, 0.8768, 0.4642], ["O", 0.5001, 0.3205, 0.555], ["O", 0.0097, 0.8246, 0.8082], ["O", 0.4997, 0.7458, 0.9613], ["O", 0.1118, 0.0854, 0.4836], ["O", 0.7804, 0.7711, 0.7965], ["P", 0.6006, 0.02, 0.5552], ["O", 0.1032, 0.653, 0.9029], ["P", 0.3714, 0.6133, 0.6149]]}, "structure_after_r2scan": {"lattice_angstrom": [[10.88, 0.0, 0.0], [0.0, 10.88, 0.0], [0.0, 0.0, 34.537]], "sites_fractional": [["Si", 0.9778, 0.9807, 0.3944], ["Si", 0.3007, 0.2924, 0.3936], ["Si", 0.012, 0.5202, 0.3895], ["Si", 0.212, 0.7286, 0.394], ["Si", 0.5378, 0.018, 0.4025], ["Si", 0.746, 0.2203, 0.3938], ["Si", 0.4676, 0.5403, 0.406], ["Si", 0.7145, 0.7073, 0.3947], ["Si", 0.1313, 0.3731, 0.3565], ["Si", 0.3895, 0.1234, 0.3603], ["Si", 0.1198, 0.8756, 0.3519], ["Si", 0.3666, 0.6312, 0.3531], ["Si", 0.64, 0.3642, 0.3537], ["Si", 0.873, 0.1174, 0.349], ["Si", 0.6239, 0.8718, 0.3586], ["Si", 0.8685, 0.6254, 0.353], ["Si", 0.0035, 0.2507, 0.3154], ["Si", 0.255, 0.0051, 0.3174], ["Si", 0.9963, 0.75, 0.3141], ["Si", 0.2489, 0.4989, 0.3149], ["Si", 0.5016, 0.2479, 0.3164], ["Si", 0.7432, 0.9907, 0.3143], ["Si", 0.4996, 0.7534, 0.3162], ["Si", 0.7497, 0.4976, 0.3144], ["Si", 0.125, 0.125, 0.2756], ["Si", 0.375, 0.375, 0.2756], ["Si", 0.125, 0.625, 0.2756], ["Si", 0.375, 0.875, 0.2756], ["Si", 0.625, 0.125, 0.2756], ["Si", 0.875, 0.375, 0.2756], ["Si", 0.625, 0.625, 0.2756], ["Si", 0.875, 0.875, 0.2756], ["Si", 0.0, 0.0, 0.2363], ["Si", 0.25, 0.25, 0.2363], ["Si", 0.0, 0.5, 0.2363], ["Si", 0.25, 0.75, 0.2363], ["Si", 0.5, 0.0, 0.2363], ["Si", 0.75, 0.25, 0.2363], ["Si", 0.5, 0.5, 0.2363], ["Si", 0.75, 0.75, 0.2363], ["Si", 0.125, 0.375, 0.1969], ["Si", 0.375, 0.125, 0.1969], ["Si", 0.125, 0.875, 0.1969], ["Si", 0.375, 0.625, 0.1969], ["Si", 0.625, 0.375, 0.1969], ["Si", 0.875, 0.125, 0.1969], ["Si", 0.625, 0.875, 0.1969], ["Si", 0.875, 0.625, 0.1969], ["Si", 0.0, 0.25, 0.1575], ["Si", 0.25, 0.0, 0.1575], ["Si", 0.0, 0.75, 0.1575], ["Si", 0.25, 0.5, 0.1575], ["Si", 0.5, 0.25, 0.1575], ["Si", 0.75, 0.0, 0.1575], ["Si", 0.5, 0.75, 0.1575], ["Si", 0.75, 0.5, 0.1575], ["Si", 0.125, 0.125, 0.1181], ["Si", 0.375, 0.375, 0.1181], ["Si", 0.125, 0.625, 0.1181], ["Si", 0.375, 0.875, 0.1181], ["Si", 0.625, 0.125, 0.1181], ["Si", 0.875, 0.375, 0.1181], ["Si", 0.625, 0.625, 0.1181], ["Si", 0.875, 0.875, 0.1181], ["Si", 0.9927, 0.0048, 0.0795], ["Si", 0.2521, 0.2475, 0.0783], ["Si", 0.0009, 0.5009, 0.077], ["Si", 0.2451, 0.7498, 0.0797], ["Si", 0.5035, 0.0044, 0.0771], ["Si", 0.7469, 0.2515, 0.0779], ["Si", 0.4985, 0.503, 0.0808], ["Si", 0.7506, 0.7474, 0.077], ["Si", 0.1289, 0.3746, 0.0386], ["Si", 0.3741, 0.123, 0.037], ["Si", 0.1208, 0.8814, 0.0432], ["Si", 0.373, 0.6239, 0.042], ["Si", 0.6216, 0.3827, 0.0415], ["Si", 0.8837, 0.1392, 0.0396], ["Si", 0.6287, 0.877, 0.0373], ["Si", 0.8777, 0.6244, 0.0355], ["Si", 0.0425, 0.2185, 0.9989], ["Si", 0.244, 0.9926, 0.9997], ["Si", 0.9871, 0.7816, 0.0023], ["Si", 0.2774, 0.4821, 0.0006], ["Si", 0.4789, 0.2791, 0.0035], ["Si", 0.7449, 0.9133, 0.98], ["Si", 0.4578, 0.7835, 0.0065], ["Si", 0.7441, 0.4959, 0.9992], ["P", 0.2587, 0.8984, 0.9144], ["O", 0.3996, 0.1979, 0.6957], ["O", 0.0955, 0.3518, 0.891], ["O", 0.6989, 0.9667, 0.5315], ["O", 0.3278, 0.706, 0.5997], ["P", 0.5349, 0.4535, 0.7748], ["O", 0.2281, 0.5593, 0.7727], ["O", 0.5221, 0.9929, 0.702], ["Mg", 0.4317, 0.406, 0.6827], ["O", 0.7136, 0.0444, 0.9557], ["Mg", 0.2128, 0.2239, 0.6983], ["O", 0.5028, 0.5519, 0.6009], ["P", 0.3052, 0.5273, 0.8123], ["O", 0.3274, 0.1592, 0.8804], ["O", 0.4933, 0.8964, 0.5591], ["O", 0.3882, 0.9386, 0.8971], ["O", 0.488, 0.1327, 0.7596], ["O", 0.1474, 0.1195, 0.7413], ["O", 0.8454, 0.2631, 0.4282], ["O", 0.8172, 0.3992, 0.4846], ["P", 0.8709, 0.8682, 0.447], ["O", 0.847, 0.2002, 0.5202], ["Mg", 0.5722, 0.4631, 0.5594], ["P", 0.575, 0.0877, 0.9515], ["O", 0.0563, 0.0151, 0.5437], ["O", 0.5694, 0.3471, 0.7996], ["O", 0.8921, 0.8887, 0.9854], ["O", 0.2784, 0.7735, 0.4306], ["O", 0.0819, 0.2117, 0.806], ["O", 0.1682, 0.8863, 0.8826], ["O", 0.3799, 0.3805, 0.986], ["O", 0.7074, 0.8014, 0.9499], ["O", 0.4958, 0.9988, 0.9717], ["O", 0.5075, 0.5395, 0.5139], ["O", 0.4954, 0.0546, 0.8408], ["P", 0.9159, 0.36, 0.4537], ["O", 0.3358, 0.8641, 0.0027], ["O", 0.3674, 0.5635, 0.6591], ["P", 0.1647, 0.5141, 0.7341], ["O", 0.6141, 0.5954, 0.4033], ["O", 0.5059, 0.093, 0.524], ["O", 0.4738, 0.4313, 0.7369], ["O", 0.444, 0.5425, 0.7996], ["O", 0.7081, 0.9665, 0.6445], ["O", 0.2112, 0.3883, 0.7251], ["O", 0.0651, 0.0987, 0.4103], ["Mg", 0.5845, 0.1685, 0.8041], ["O", 0.7703, 0.9368, 0.75], ["O", 0.8764, 0.5067, 0.7577], ["O", 0.7781, 0.4996, 0.8259], ["O", 0.84, 0.0625, 0.5913], ["P", 0.8017, 0.4053, 0.9228], ["O", 0.275, 0.6338, 0.8376], ["O", 0.2205, 0.1808, 0.5315], ["O", 0.8179, 0.3108, 0.6894], ["O", 0.7362, 0.3883, 0.5515], ["O", 0.6559, 0.5916, 0.9746], ["P", 0.7274, 0.0642, 0.6151], ["O", 0.2306, 0.9797, 0.9492], ["O", 0.1149, 0.6171, 0.4037], ["O", 0.0353, 0.3236, 0.47], ["O", 0.0395, 0.245, 0.6775], ["P", 0.8652, 0.7672, 0.8243], ["O", 0.6051, 0.3761, 0.6649], ["O", 0.4047, 0.3968, 0.4055], ["O", 0.1397, 0.11, 0.9978], ["O", 0.0723, 0.7263, 0.9662], ["O", 0.754, 0.1124, 0.7984], ["P", 0.6879, 0.272, 0.6732], ["Mg", 0.8746, 0.0223, 0.5354], ["Mg", 0.2407, 0.3229, 0.4941], ["O", 0.636, 0.1837, 0.7048], ["Mg", 0.3439, 0.8071, 0.5527], ["O", 0.0303, 0.2773, 0.9565], ["O", 0.5053, 0.9461, 0.4405], ["O", 0.5652, 0.2208, 0.9675], ["P", 0.7856, 0.5504, 0.7857], ["O", 0.0393, 0.1296, 0.897], ["O", 0.6372, 0.265, 0.498], ["P", 0.1667, 0.6647, 0.9388], ["O", 0.2769, 0.327, 0.6492], ["O", 0.927, 0.476, 0.4274], ["O", 0.2761, 0.7623, 0.9325], ["O", 0.7161, 0.1992, 0.6352], ["O", 0.2731, 0.0117, 0.4298], ["O", 0.95, 0.2381, 0.7449], ["O", 0.606, 0.0747, 0.5888], ["O", 0.2774, 0.3996, 0.8246], ["O", 0.6468, 0.5432, 0.7677], ["P", 0.6154, 0.6925, 0.945], ["Mg", 0.7402, 0.5726, 0.8752], ["O", 0.3641, 0.7175, 0.5034], ["O", 0.873, 0.2872, 0.9082], ["P", 0.7634, 0.3072, 0.5179], ["Mg", 0.7115, 0.9855, 0.6998], ["P", 0.0176, 0.2561, 0.9105], ["O", 0.2803, 0.4825, 0.5959], ["O", 0.2839, 0.4974, 0.4962], ["P", 0.3942, 0.5825, 0.4929], ["O", 0.6357, 0.1341, 0.4095], ["Mg", 0.1886, 0.2612, 0.8505], ["Mg", 0.133, 0.7284, 0.8539], ["O", 0.8142, 0.732, 0.8627], ["O", 0.8713, 0.0874, 0.6942], ["P", 0.1686, 0.0552, 0.5225], ["O", 0.4331, 0.588, 0.4484], ["O", 0.8689, 0.5237, 0.9157], ["O", 0.7957, 0.3894, 0.9695], ["O", 0.2295, 0.2372, 0.4349], ["P", 0.4312, 0.0707, 0.8782], ["O", 0.9644, 0.0337, 0.7773], ["O", 0.7819, 0.7593, 0.4356], ["O", 0.6047, 0.6521, 0.9048], ["O", 0.5449, 0.1026, 0.9075], ["O", 0.2272, 0.5572, 0.9612], ["P", 0.176, 0.1012, 0.4385], ["P", 0.9264, 0.2111, 0.6995], ["P", 0.0462, 0.1529, 0.7688], ["O", 0.6782, 0.4036, 0.9046], ["P", 0.5033, 0.2366, 0.5163], ["P", 0.494, 0.1187, 0.7168], ["O", 0.4136, 0.2606, 0.4848], ["P", 0.822, 0.0024, 0.7841], ["O", 0.8303, 0.9078, 0.8188], ["O", 0.8375, 0.9819, 0.4202], ["O", 0.2638, 0.9506, 0.5177], ["O", 0.881, 0.8911, 0.4887], ["P", 0.2192, 0.3625, 0.611], ["O", 0.998, 0.8512, 0.4252], ["Mg", 0.3564, 0.8809, 0.4658], ["O", 0.4893, 0.3031, 0.5538], ["O", 0.0011, 0.7516, 0.8188], ["O", 0.4918, 0.7363, 0.9619], ["O", 0.1142, 0.081, 0.4779], ["O", 0.7939, 0.7003, 0.7902], ["P", 0.5804, 0.9972, 0.5501], ["O", 0.1127, 0.631, 0.9015], ["P", 0.3794, 0.589, 0.6163]]}, "definitions": "The barrier for holes is the channel's valence edge less the insulator's, and that for electrons is the insulator's conduction edge less the channel's. By our own rule, the glass's valence edge passes over one filled level for every 20 anions, which in oxides usually puts it 0.2 to 0.7 eV under the highest, and with nitrogen can put it further. Its conduction edge passes over up to as many empty levels that are spread over fewer than ten atoms.", "notes_on_the_results": {"why_null": "Most of this design's stacks have no gap, so charge can cross their interfaces and pin the line-up. The mean barriers are left null, as are those of each stack with no gap."}, "run_times": ["r²SCAN and HSE06 on the channel's crystal in our DFT code (8 atoms): 26 s on 16 vCPUs (Intel Xeon).", "melt, quench and vibrations of the glass with PET-MAD, 6 runs (113 atoms): 2,626 to 3,773 s each on 4 vCPUs (AMD EPYC).", "r²SCAN relaxation of the glass in our DFT code, 6 runs (113 atoms): 287 to 612 s each on 16 vCPUs (AMD EPYC, Intel Xeon).", "levels of the glass in our DFT code, once with HSE06 and twice with dielectric-dependent PBE0, 6 runs (113 atoms): 266 to 525 s each on 16 vCPUs (AMD EPYC).", "melt and quench of the insulator on the channel with PET-MAD, 10 runs (226 atoms): 773 to 1,288 s each on 16 vCPUs (AMD EPYC, Intel Xeon).", "r²SCAN relaxation of the stack in our DFT code, 10 runs (226 atoms): 145 to 548 s each on 16 vCPUs (AMD EPYC, Intel Xeon)."]}